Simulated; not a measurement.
{"formula": "Sc2Pd6B", "space_group": "R-3m", "property": "orbital make-up of the electronic states", "method": {"name": "r²SCAN, with Löwdin's projections of the states", "program": "our DFT code", "known_error": "In our tests on 61 crystals, our DFT code and VASP agreed within 0.05 eV on a centre and 1 point on a share nine times in ten, but another choice of orbitals often changes a share by 10 to 60% of itself, and typically moves a centre by 0.1 eV, or by 0.3 for an early metal's d and 0.7 for a metal's p."}, "notes": ["Our DFT code projects the states on free atoms' orbitals, made orthogonal by Löwdin's method, and our own script averages over energy, so counts and shares are approximate.", "A shell's centre is the mean energy of the middle 80% of its filled states, over all its element's atoms, and its marks are the means around their 10% and 90% points. Its count includes its share of the bonds, so a formally empty shell has one too.", "Energies are from the Fermi level, and states are counted down to −12 eV, or −17 for Sc 3d and B 2p. A shell may have gaps between its marks, so its centre is a mean and needn't be a level. Weight in a distant band can pull a mark far out, and the centre too.", "Densities of states are of both spins, and are converged to about 5%, except beside narrow peaks and in dips. Those at the Fermi level are averaged over about 0.1 eV, so beside a steep edge they take in its tail.", "The rest of the states lies in shells that aren't named, such as most elements' outer s, or in no orbital, as between the atoms. Most metals' empty p shells aren't projected on, so their neighbours' counts and shares take in part of that weight.", "The d shell of Sc is wide enough to take in part of the neighbours' states, so its weight in the filled states and at the Fermi level can be too high."], "values": {"filled_shells": {"Sc 3d": {"electrons_per_atom": 1.6, "centre_eV": -3.42, "lower_mark_eV": -5.6, "upper_mark_eV": -1.1}, "Pd 4d": {"electrons_per_atom": 9.3, "centre_eV": -3.95, "lower_mark_eV": -5.8, "upper_mark_eV": -2.2}, "B 2p": {"electrons_per_atom": 2.5, "centre_eV": -5.2, "lower_mark_eV": -6.9, "upper_mark_eV": -1.0}}, "states_at_the_fermi_level_per_eV_per_atom": 0.35, "mean_states_per_eV_per_atom_in_ranges_from_the_fermi_level": {"−1.5 to 0 eV": 0.18, "−0.3 to 0 eV": 0.37, "0 to 0.3 eV": 0.44, "0 to 1.5 eV": 0.95}, "shares_at_the_fermi_level_percent": {"Pd 4d": 36, "Sc 3d": 19, "B 2p": 16, "the rest": 29}, "states_at_the_fermi_level_per_eV_per_atom_of_its_element": {"Sc 3d": 0.29, "Pd 4d": 0.19, "B 2p": 0.5}}, "structure": {"cell": {"a": 5.66, "c": 14.577}, "sites": [["Sc", "6c", 0, 0, 0.2523], ["Pd", "18h", 0.1638, 0.8362, 0.5795], ["B", "3a", 0, 0, 0]], "relaxed_in": "r²SCAN", "starting_structure": "a calculated one from the Alexandria database"}, "ground_state": {"method": "r²SCAN", "program": "our DFT code", "energy_above_hull_meV_per_atom": 0, "magnetic_order": "none"}, "notes_on_the_results": {"notes": ["Within 1.5 eV of the Fermi level the density of states, per eV and atom and averaged over about 0.1 eV, is highest (1.75) at +1.10 eV. It stays above half of that from +0.68 to +1.38 eV. Within 1.5 eV of the Fermi level it is lowest (0.062) at −0.50 eV."]}, "run_times": {"this_property": ["Our DFT code, r²SCAN single point with density of states (9 atoms, 8×8×8 k-mesh, 14×14×14 k-mesh for the density of states): 22 s on 16 vCPUs (AMD EPYC)."]}}